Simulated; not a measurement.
{"material": "amorphous Sn₃₄Zn₂₉Hf₂₃Ga₁₄ oxide", "family": "amorphous oxide semiconductors", "design": {"base": "Sn", "second": "Zn", "second_percent": 29, "third": "Ga", "third_percent": 14, "fourth": "Hf", "fourth_percent": 23}, "nominal_atomic_percent": {"Ga": 5.3, "Hf": 8.71, "O": 62.12, "Sn": 12.88, "Zn": 10.98}, "method": "One cell of this glass, which learned potentials quenched from the melt and DFT then relaxed. One cell's values scatter about the glass's. Springs kept the hot anions from pairing. So fast a quench leaves more disorder than a real glass has, and the composition may really crystallise or unmix. VASP then calculated the cells in r²SCAN+rVV10 at one k-point, without spin. A cell counts as relaxed if no force is over 0.15 eV/Å. A learned potential proposes how the ions follow a strain or a field, and directions in which it slides are pinned. That can leave one cell's modulus a fifth too high. The moduli are Voigt's averages, an upper bound. Neighbours are counted within 1.32 times the cation's usual distance to its three nearest anions, and their means are over the cations. The mean bond length averages each kind of bond's median. The formation energy is from the elements' crystals and molecules, whose runs had their own cutoff and k-meshes, with no correction. The electrons' responses are plain r²SCAN's. The spectrum is of independent electrons on a finer mesh, with the empty bands raised by HSE06's shift. Tauc's line is fitted where α is 30,000 to 200,000 per cm, and no gap is given where it ends well below the cells' lowest transitions. The index is at 633 nm, from ε∞ in a finite field, with that spectrum's dispersion.", "check_against_measurements": {"summary": "Against measurements on dense films and bulk glasses of oxides and oxynitrides, this method's mean error, and its root-mean-square error in a change, were: density 1% low and 5% (45 cases); Young's modulus 18% low and 21% (29 cases); index 1% high and 3% (34 cases); dielectric constant κ 3% low and 37% (76 cases); Tauc gap 13% low and 23% (31 cases, and 1 with no value). Over amorphous materials of all sorts, they were 1% high and 2% for 50 bond lengths, and 1% high and 13% for 53 coordination numbers. No formation energy or thermal conductivity was compared.", "properties": {"density": {"bar": "met", "least_change_taken_as_resolved": "12%"}, "Young's modulus": {"bar": "missed, with an error in a change of 21% (23% among films), against a bar of 11% and 64% for predicting no change", "least_change_taken_as_resolved": "26%"}, "refractive index": {"bar": "missed, with an error in a change of 4.1% among films, against a bar of 3.5% and 19% for predicting no change", "least_change_taken_as_resolved": "7%"}, "dielectric constant κ": {"bar": "missed, with an error in a change of 37% (45% among films), against a bar of 15% and 90% for predicting no change", "least_change_taken_as_resolved": "57%"}, "mean bond length": {"bar": "missed, with an error in a change of 2.7% among films, against a bar of 2% and 22% for predicting no change", "least_change_taken_as_resolved": "4%"}, "mean coordination number": {"bar": "missed, with an error in a change of 13% (15% among films), against a bar of 10% and 69% for predicting no change", "least_change_taken_as_resolved": "17%"}}}, "atoms_in_the_cell": {"Ga": 6, "Hf": 8, "O": 62, "Sn": 13, "Zn": 11}, "density_g_per_cm3": 6.838, "youngs_modulus_gpa": 119.142, "mean_coordination": 5.289, "mean_bond_length_angstrom": 2.034, "formation_energy_ev_per_atom": -2.219, "bulk_modulus_gpa": 109.503, "shear_modulus_gpa": 45.175, "failures": [], "structure_from_the_learned_potential": {"cubic_cell_side_angstrom": 10.761, "positions_angstrom": {"Ga": [[7.376, 3.314, 10.065], [6.361, 1.819, 4.22], [2.967, 5.423, 9.516], [5.122, 3.303, 8.67], [6.116, 8.996, 0.519], [4.903, 9.28, 3.02]], "Hf": [[4.259, 10.727, 8.965], [0.346, 7.183, 3.985], [9.824, 8.854, 0.549], [5.565, 6.012, 6.902], [7.275, 7.548, 3.815], [7.46, 0.242, 9.292], [7.821, 2.864, 6.892], [2.047, 2.546, 8.485]], "O": [[1.559, 8.893, 7.445], [3.472, 8.981, 9.594], [9.678, 6.486, 8.561], [4.019, 1.956, 8.109], [8.913, 3.261, 2.459], [1.588, 9.989, 1.42], [1.977, 6.321, 8.168], [7.424, 5.865, 2.769], [5.648, 0.107, 10.471], [0.034, 6.635, 6.105], [1.62, 0.845, 4.528], [4.703, 5.038, 2.432], [2.518, 3.723, 9.94], [3.655, 10.4, 6.937], [8.849, 4.687, 6.163], [7.406, 4.945, 0.182], [0.371, 1.716, 10.19], [8.196, 1.734, 10.676], [5.51, 3.237, 10.534], [0.683, 1.707, 2.203], [6.836, 0.901, 5.791], [6.484, 1.155, 2.535], [6.766, 9.12, 2.411], [7.044, 9.141, 5.265], [4.645, 2.397, 4.409], [2.606, 0.811, 9.704], [7.853, 9.503, 10.636], [2.057, 6.208, 4.846], [0.475, 3.798, 7.876], [9.112, 7.559, 4.556], [8.425, 3.754, 8.59], [9.323, 2.154, 5.578], [10.101, 4.16, 0.283], [4.592, 5.181, 8.593], [5.077, 7.616, 3.777], [4.651, 7.842, 6.743], [10.175, 5.517, 3.145], [4.316, 9.129, 1.334], [6.057, 7.315, 10.667], [10.156, 9.669, 9.43], [9.271, 10.616, 4.117], [9.269, 8.751, 7.008], [9.622, 0.055, 1.519], [7.265, 3.401, 4.594], [2.687, 3.682, 6.823], [4.345, 10.287, 4.4], [8.977, 7.075, 0.564], [3.581, 1.472, 1.776], [7.194, 6.623, 7.906], [4.61, 5.284, 5.149], [6.656, 2.0, 8.573], [6.943, 6.412, 5.432], [0.806, 7.871, 10.468], [8.76, 0.733, 7.703], [5.976, 3.853, 6.971], [3.393, 6.403, 0.202], [6.095, 10.078, 8.011], [1.038, 0.959, 7.213], [2.216, 7.343, 2.564], [0.595, 3.854, 4.947], [10.44, 8.499, 2.466], [1.007, 9.134, 4.613]], "Sn": [[1.881, 10.237, 6.033], [9.393, 3.886, 4.359], [8.756, 6.711, 6.554], [3.607, 6.231, 3.593], [8.534, 10.38, 5.956], [9.855, 2.212, 0.981], [0.296, 10.417, 3.095], [1.289, 5.097, 6.466], [5.361, 9.701, 6.128], [8.925, 5.283, 1.52], [2.599, 8.185, 0.666], [0.135, 8.024, 8.447], [1.957, 1.104, 0.749]], "Zn": [[5.35, 5.723, 0.738], [5.352, 1.745, 1.028], [6.098, 4.709, 3.788], [4.28, 3.447, 5.884], [3.193, 7.914, 7.988], [3.327, 1.299, 3.67], [7.963, 10.725, 2.527], [10.512, 0.598, 8.671], [10.074, 4.616, 9.145], [7.658, 6.653, 9.781], [0.499, 2.147, 5.751]]}}, "structure_relaxed_by_dft": {"cubic_cell_side_angstrom": 10.739, "positions_angstrom": {"Ga": [[7.375, 3.284, 10.044], [6.36, 1.813, 4.203], [2.952, 5.374, 9.512], [5.131, 3.265, 8.657], [6.064, 8.953, 0.515], [4.896, 9.277, 3.03]], "Hf": [[4.271, 10.704, 8.941], [0.343, 7.175, 3.98], [9.774, 8.849, 0.555], [5.535, 5.981, 6.895], [7.248, 7.523, 3.806], [7.509, 0.197, 9.273], [7.818, 2.835, 6.87], [2.036, 2.531, 8.475]], "O": [[1.526, 8.882, 7.442], [3.475, 8.96, 9.588], [9.652, 6.507, 8.542], [4.013, 1.932, 8.083], [8.897, 3.25, 2.445], [1.624, 10.014, 1.444], [1.997, 6.258, 8.135], [7.396, 5.839, 2.768], [5.66, 0.099, 10.439], [0.014, 6.614, 6.072], [1.632, 0.84, 4.512], [4.674, 5.03, 2.423], [2.541, 3.662, 9.97], [3.654, 10.352, 6.94], [8.846, 4.657, 6.159], [7.401, 4.925, 0.181], [0.391, 1.746, 10.153], [8.209, 1.705, 10.647], [5.509, 3.232, 10.528], [0.703, 1.742, 2.196], [6.838, 0.918, 5.785], [6.481, 1.129, 2.523], [6.746, 9.081, 2.419], [7.042, 9.122, 5.258], [4.65, 2.428, 4.371], [2.6, 0.778, 9.677], [7.808, 9.462, 10.678], [2.038, 6.202, 4.834], [0.488, 3.798, 7.887], [9.089, 7.559, 4.531], [8.423, 3.731, 8.571], [9.326, 2.131, 5.543], [10.093, 4.164, 0.287], [4.597, 5.14, 8.601], [5.049, 7.612, 3.81], [4.615, 7.803, 6.749], [10.15, 5.508, 3.143], [4.296, 9.112, 1.345], [6.028, 7.264, 10.642], [9.938, 9.747, 9.392], [9.268, 10.596, 4.084], [9.242, 8.753, 6.973], [9.627, 0.074, 1.506], [7.27, 3.397, 4.582], [2.672, 3.644, 6.813], [4.348, 10.286, 4.423], [8.971, 7.051, 0.566], [3.598, 1.495, 1.769], [7.168, 6.62, 7.882], [4.578, 5.27, 5.154], [6.654, 1.956, 8.561], [6.917, 6.376, 5.423], [0.77, 8.006, 10.392], [8.747, 0.771, 7.654], [5.978, 3.829, 6.953], [3.331, 6.39, 0.214], [6.117, 10.027, 7.997], [1.054, 0.961, 7.198], [2.192, 7.346, 2.563], [0.602, 3.855, 4.93], [10.424, 8.5, 2.451], [1.008, 9.116, 4.609]], "Sn": [[1.89, 10.212, 6.025], [9.379, 3.874, 4.346], [8.724, 6.681, 6.524], [3.59, 6.223, 3.587], [8.528, 10.394, 5.918], [9.854, 2.218, 0.976], [0.32, 10.407, 3.08], [1.291, 5.09, 6.46], [5.356, 9.634, 6.134], [8.905, 5.269, 1.523], [2.575, 8.192, 0.66], [0.017, 8.127, 8.403], [1.979, 1.149, 0.741]], "Zn": [[5.342, 5.654, 0.715], [5.368, 1.722, 1.019], [6.06, 4.678, 3.794], [4.279, 3.409, 5.893], [3.144, 7.869, 8.011], [3.338, 1.303, 3.656], [7.955, 10.678, 2.487], [10.487, 0.667, 8.642], [10.05, 4.638, 9.131], [7.642, 6.635, 9.756], [0.533, 2.14, 5.714]]}}, "run_times": ["melt and quench on the learned potential PET-MAD-S 1.6 (with VASP's single points, to correct its pressure), 6 runs (98 to 103 atoms): 2,732 to 4,255 s each on 16 vCPUs (AMD EPYC, Intel Xeon).", "r²SCAN+rVV10 relaxation in VASP, 6 runs (98 to 103 atoms): 619 to 3,944 s each on 16 vCPUs (AMD EPYC, Intel Xeon).", "r²SCAN response to a field in VASP, 4 runs (98 to 103 atoms): 1,434 to 3,323 s each on 16 vCPUs (AMD EPYC, Intel Xeon).", "r²SCAN+rVV10 force constants in VASP, 4 runs (98 to 103 atoms): 2,095 to 2,519 s each on 16 vCPUs (AMD EPYC, Intel Xeon).", "r²SCAN+rVV10 elastic constants in VASP, 6 runs (98 to 103 atoms): 3,516 to 17,793 s each on 16 vCPUs (AMD EPYC, Intel Xeon).", "HSE06 levels in VASP, 4 runs (98 to 103 atoms): 347 to 402 s each on 16 vCPUs (AMD EPYC, Intel Xeon).", "r²SCAN optical spectrum in VASP, 4 runs (98 to 103 atoms): 1,933 to 2,528 s each on 16 vCPUs (AMD EPYC)."]}